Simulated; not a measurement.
{"formula": "C16H12Ag2N8", "space_group": "P-1", "property": "vacancy", "of": {"defect": "C vacancy", "site": ["C", "2i", 0.434, 0.3876, 0.6122], "charge": 0}, "method": {"name": "r²SCAN+rVV10 supercell, relaxed in a fixed cell", "program": "dft", "known_error": "In 25 pure metals the vacancy's energy was 0.3 eV from the measured one on average and up to 1.1 eV off, and five vacancies other than O's in compounds with a gap were 0.2 to 1.1 eV too low; no alloy or metallic compound was checked, and of magnetic compounds only two oxides, whose O vacancies were 0.3 and 0.9 eV too high."}, "notes": ["It is in a supercell of 114 atoms that repeats every 10.7 Å.", "Only the neutral defect was calculated, though in a crystal with a gap a charged one may cost less.", "An element's sites are numbered in the order in which the structure lists them.", "The remaining notes are on the crystal's structure and ground state.", "The gap in r²SCAN+rVV10 is typically 20 to 30% too narrow, by our tests."], "caution": "Some of these results are doubtful; see the notes after them.", "values": {"formation_energy_with_its_atom_put_in_its_element_eV": 0.25, "element_as": "graphite (space group P6_3/mmc)", "change_of_net_moment_muB": 0.0}, "structure": {"cell": {"a": 7.077, "b": 8.074, "c": 8.192, "alpha": 88.59, "beta": 71.57, "gamma": 72.58}, "sites": [["Ag", "2i", 0.0347, 0.3822, 0.2099], ["C", "2i", 0.1969, 0.8168, 0.4811], ["C", "2i", 0.2298, 0.9724, 0.0146], ["C", "2i", 0.2762, 0.6655, 0.0066], ["C", "2i", 0.3437, 0.805, 0.9361], ["C", "2i", 0.3556, 0.6498, 0.4893], ["C", "2i", 0.3613, 0.2597, 0.7294], ["C", "2i", 0.434, 0.3876, 0.6122], ["C", "2i", 0.4814, 0.2183, 0.2117], ["N", "2i", 0.1338, 0.1115, 0.0794], ["N", "2i", 0.2147, 0.5534, 0.0705], ["N", "2i", 0.2934, 0.5376, 0.6007], ["N", "2i", 0.335, 0.2348, 0.3336], ["H", "2i", 0.0402, 0.803, 0.5249], ["H", "2i", 0.1986, 0.92, 0.5646], ["H", "2i", 0.1909, 0.2992, 0.7783], ["H", "2i", 0.2287, 0.8607, 0.351], ["H", "2i", 0.4183, 0.2487, 0.8399], ["H", "2i", 0.4193, 0.1307, 0.661]], "relaxed_in": "r²SCAN+rVV10", "starting_structure": "a measured one from the Crystallography Open Database"}, "ground_state": {"method": "r²SCAN+rVV10", "program": "dft", "energy_above_hull_meV_per_atom": 315, "magnetic_order": "none"}, "notes_on_the_results": {"notes": ["Of the sites that DFT relaxed, the cheapest is C7. With no atom moved, it would take 7.74 eV in a run without spin, and perhaps far less with spin.", "Relaxing moves the nearest atoms: 1 N by 1.00 Å inwards; 2 C by between 0.34 Å inwards and 0.18 Å outwards. The distances that shorten by 0.4 Å or more, to under 3.6 Å, are 2 C–N from 2.41 to 1.40 Å, 1 Ag–Ag from 3.98 to 3.30 Å, 1 Ag–N from 3.26 to 2.77 Å, 1 Ag–H from 3.51 to 2.39 Å, 1 Ag–C from 3.86 to 3.17 Å, 1 Ag–H from 3.31 to 2.62 Å and 48 more, which may include new bonds. Further out, 1 Ag, 2 C and 8 H move by 0.6 to 1.9 Å.", "The crystal's gap in r²SCAN+rVV10 is 2.71 eV, and the vacancy leaves no level deep in it, and no free electrons or holes. Its filled levels lie up to about 0.3 eV above the valence band.", "A learned potential (PET-OMat) finds the crystal itself ready to distort, which may be its own error, so DFT started from the undistorted crystal. Other minima weren't looked for, and one may be lower. Also relaxed: C6, 0.49 eV higher (its largest move is H's 1.66 Å and its shortest new contact is H–H at 0.75 Å); C5, 0.56 eV higher (its largest move is H's 3.09 Å and its shortest new contact is C–N at 1.47 Å); C1, 0.62 eV higher (its largest move is H's 1.74 Å and its shortest new contact is H–H at 0.75 Å); C8, 0.88 eV higher; C3, 0.92 eV higher; C2, 0.97 eV higher; C4, 0.97 eV higher.", "The crystal lies above a mixture that has elemental C, so C's chemical potential in it may be above the element's, which would raise the energy by as much.", "The remaining notes are on the crystal's structure and ground state.", "Its volume ends 8% smaller and its cell's c ends 6% shorter than in the measured structure from which it began. The calculation leaves out thermal and zero-point expansion."]}, "run_times": {"this_property": ["The learned potential PET-OMat, relaxations of a supercell with a vacancy (113 atoms, 8 defect positions): 5.0 min on 16 vCPUs (AMD EPYC).", "r²SCAN+rVV10 relaxation in a fixed cell, 9 runs (8 k-points): from 70 s (113 atoms, 14 steps) to 2.4 min (113 atoms, 24 steps) on 16 vCPUs (AMD EPYC), summing to 15 min.", "r²SCAN+rVV10 single point, 21 runs: from 9 s (38 atoms, 24 k-points) to 60 s (113 atoms, 8 k-points, spin-polarised) on 16 vCPUs (AMD EPYC), summing to 12 min.", "Together these used 8.6 vCPU-hours.", "Its runs, timed or not, include those on the perfect crystal, but not any shared ones behind its element's energy."]}}